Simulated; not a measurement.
{"formula": "Mg3ZrAu4", "space_group": "P4/mmm", "property": "electric field gradients and quadrupole couplings", "method": {"name": "r²SCAN", "program": "dft", "known_error": "These runs use the DFT code's usual PAW data, as the ground state did."}, "notes": ["The gradients are for atoms at rest. Vzz is the tensor's principal value of largest size. A coupling is the size of eQVzz/h, for the isotope's tabulated quadrupole moment Q (Stone, IAEA, INDC(NDS)-0833, 2021). A site's number counts its element's sites in the structure's order.", "Spin–orbit coupling is left out, which can move the gradients at and beside Au. In our tests it moved some heavy elements' by next to nothing, and Bi's in Bi₂Se₃ by over half.", "The gradients are those of the magnetic state, whose order, uneven filling of the orbitals or slight distortion can give a site a gradient or an asymmetry that the structure's symmetry forbids. Where it makes a site's atoms differ, the largest is given. An NQR line leaves out the hyperfine field of that order, which would split it.", "The remaining notes are on the crystal's structure and ground state.", "r²SCAN can give a metal moments that are too large, or that the real one lacks, and can choose the wrong order."], "caution": "Some of these results are doubtful; see the notes after them.", "structure": {"cell": {"a": 3.243, "c": 13.754}, "sites": [["Mg", "1a", 0, 0, 0], ["Mg", "2g", 0, 0, 0.2407], ["Zr", "1b", 0, 0, 0.5], ["Au", "2h", 0.5, 0.5, 0.12], ["Au", "2h", 0.5, 0.5, 0.364]], "relaxed_in": "r²SCAN", "starting_structure": "a calculated one from the Alexandria database"}, "values": {"sites": {"Mg1": {"Vzz_1e21_V_per_m2": 0.06, "asymmetry": 0.0, "isotope": "25Mg", "quadrupole_coupling_size_MHz": 0.299, "highest_NQR_line_MHz": 0.09}, "Mg2": {"Vzz_1e21_V_per_m2": -0.04, "asymmetry": 0.0, "isotope": "25Mg", "quadrupole_coupling_size_MHz": 0.214, "highest_NQR_line_MHz": 0.064}, "Zr": {"Vzz_1e21_V_per_m2": 1.5, "asymmetry": 0.0, "isotope": "91Zr", "quadrupole_coupling_size_MHz": 6.37, "highest_NQR_line_MHz": 1.91}, "Au1": {"Vzz_1e21_V_per_m2": -1.97, "asymmetry": 0.0, "Vzz_axis": "along c", "isotope": "197Au", "quadrupole_coupling_size_MHz": 26.0, "highest_NQR_line_MHz": 13.0}, "Au2": {"Vzz_1e21_V_per_m2": -3.05, "asymmetry": 0.0, "Vzz_axis": "along c", "isotope": "197Au", "quadrupole_coupling_size_MHz": 40.3, "highest_NQR_line_MHz": 20.1}}}, "ground_state": {"method": "r²SCAN", "program": "dft", "energy_above_hull_meV_per_atom": 24, "magnetic_order": "antiferromagnetic", "kind_of_order_is_decided_in_this_method": false}, "notes_on_the_results": {"notes": ["At Au1, a coarser mesh of k-points changes the gradient by 7%.", "At Au2, a coarser mesh of k-points changes the gradient by 19%.", "By Löwdin's projections in the DFT code, Au1's d orbitals hold 9.83 electrons, and dxy + dx²−y² − (dxz + dyz)/2 − dz² is 0.00, with z along the axis of Vzz; Au2's d orbitals hold 9.69 electrons, and dxy + dx²−y² − (dxz + dyz)/2 − dz² is +0.01, with z along the axis of Vzz. These counts move charge from anions to cations, so they compare only between sites with like neighbours, and to about 0.03 electron. A positive imbalance makes Vzz more positive, but uneven p orbitals, which aren't counted, often outweigh it.", "The gradient at Au1 and Au2 is less sure than the known error says. Those of linear gold(I) were 11 to 38% too small, and those of square-planar gold(III) up to 1.9 mm/s off, most of all where the measured one is near zero.", "At Mg1, Mg2 and Zr, a coarser mesh of k-points may change the gradient by up to a quarter, or by 0.04 × 10²¹ V/m² where it is small.", "The remaining notes are on the crystal's structure and ground state.", "The magnetic order is undecided, since the lowest states are too close to rank with confidence."]}, "run_times": {"this_property": ["r²SCAN single point with electric field gradients (16 atoms, 784 k-points, spin-polarised): 2.4 min on 16 vCPUs (Intel Xeon).", "r²SCAN single point with electric field gradients on a coarser k-mesh as a check (16 atoms, 324 k-points, spin-polarised): 6.7 min on 4 vCPUs (Intel Xeon).", "r²SCAN single point (16 atoms, 338 k-points, spin-polarised): 80 s on 16 vCPUs (AMD EPYC).", "Together these used 87 vCPU-minutes."]}}